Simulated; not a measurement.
{"step": "Ga–O + H₂ → Ga–H + H–O", "site": "one of the stack's own Ga–O bonds", "place": "0.3 Å into the amorphous InGaZn₄O₇ from interface 1, amorphous InGaZn₄O₇ under amorphous Al₂O₃", "stack": "amorphous Al₂O₃ on amorphous InGaZn₄O₇", "series": ["the step X–Y + H₂ → X–H + H–Y (X and Y are the bond's own atoms), at the bonds of one interface in a stack of amorphous Al₂O₃ on amorphous InGaZn₄O₇, at interface 1, amorphous InGaZn₄O₇ under amorphous Al₂O₃"], "model": "The clean cell has 273 atoms and is 11.0 × 11.0 Å in the plane. It repeats 14 Å of amorphous InGaZn₄O₇ and 11 Å of amorphous Al₂O₃, with no vacuum. The periodic stack has 14 Å of amorphous InGaZn₄O₇ and 11 Å of amorphous Al₂O₃, with two abrupt interfaces and no hydrogen. Both glasses were melted and quenched together, with walls to keep their cations from mixing, on the learned potential NEP89, and then annealed on the learned potential PET-MAD, while a restraint kept the layers from polarising along the normal. This one was chosen from 10 that r²SCAN relaxed, by their energies, gaps, built-in fields and odd coordinations. r²SCAN aged it by keeping whichever of 490 local disturbances lowered it, and relaxed its atoms and its period at a fixed area. The disorder of so small a cell leaves a built-in field of about 0.6 V/nm in the amorphous Al₂O₃, in r²SCAN. It is one model of many possible local structures.", "method": "Plane-wave PAW DFT in our DFT code, with waves that fade out about a cutoff of 510 eV and end at 561, the one k-point (¼, ¼, ¼) and 0.01 eV of Gaussian smearing. A model of springs sketched routes for this step, with its possible partners and the sides from which they meet. PET-MAD and another learned potential followed those, and proposed 3 routes. The meta-GGA r²SCAN took a single point at each one's top, and relaxed the ends of the lowest 2, with all atoms free in a fixed lattice. It ran a climbing-image nudged elastic band of five inner images on 1 of them. The screened hybrid HSE06 then relaxed that route's ends and band again. The values in the double range-separated hybrid HISS are single points on HSE06's structures. The values in r²SCAN+rVV10 and the GGA RPBE are single points on r²SCAN's structures. The periodic images of each stage's fitted dipole are removed by this study's own model of layered dielectrics. Every functional's start, top and end were solved with a search for lower electronic states. This is one step at one site of one model, and another mechanism can be lower. The energies have no vibrations, tunnelling or temperature.", "known_errors": "Against 10 measured activation energies of H₂'s reaction with dangling bonds and of the H's loss, with zero-point terms, HSE06 was 0.35 eV off on average (16% of their size). That missed our marks, but beat predicting no change between like cases. The others' mean misses were: HISS 0.36 eV (17%), r²SCAN 0.39 eV (18%). At the Si and Ge of a channel, its barriers counted from H₂ in the gas were on average 0.33 eV too low (21%), and its energies to free an H atom 0.48 eV too high (18%). Some of the measured barriers count from H₂ dissolved in the oxide, which could move that first error by 0.1 eV (6%) either way. Those are all in Si, SiGe, SiC or SiO₂, and no other material's, passivant's or step's energy was checked. In 162 cases drawn at random, a wider search from another seed found a top over 0.1 eV lower in r²SCAN for 11, by up to 1.05 eV (65% of its barrier). In 124 cases, VASP's r²SCAN barrier on the same structures differed by 0.01 eV on average (0.9%).", "notes": ["In HSE06 and r²SCAN the program warned that an end may lie above its minimum, which would make the barrier from it too low.", "In r²SCAN another route's end, with the products placed otherwise, lies 0.38 eV under this one's, so the barrier from there is that much higher."], "conventions": "The reaction energy is the end's less the start's. Each is this route's own local minimum, with the reactants or the products side by side, and their lowest form can lie well under it. Atoms keep their numbers in the clean stack, but for added ones and the site's own H, which follow those, and z runs across the layers. Each near atom is given in one periodic image, so a bond may cross the cell's edge. An IAO charge is an atom's charge in our DFT code's intrinsic atomic orbitals.", "bonds_in_HSE06": {"broken": ["Ga9–O104", "H274–H275"], "formed": ["Ga9–H274", "O104–H275", "Al188–H274"]}, "barrier_eV": {"HSE06": 0.96, "HISS": 1.14, "r²SCAN": 0.98, "r²SCAN+rVV10": 0.98, "RPBE": 0.81}, "reverse_barrier_eV": {"HSE06": 0.34, "HISS": 0.4, "r²SCAN": 0.29, "r²SCAN+rVV10": 0.29, "RPBE": 0.33}, "reaction_energy_eV": {"HSE06": 0.62, "HISS": 0.74, "r²SCAN": 0.69, "r²SCAN+rVV10": 0.69, "RPBE": 0.49}, "eV over the neutral site alone and H₂ in the gas": {"start": {"HSE06": 1.21, "HISS": 1.16, "r²SCAN": 1.11, "r²SCAN+rVV10": 0.98, "RPBE": 1.59}, "top": {"HSE06": 2.18, "HISS": 2.3, "r²SCAN": 2.09, "r²SCAN+rVV10": 1.96, "RPBE": 2.41}, "end": {"HSE06": 1.83, "HISS": 1.9, "r²SCAN": 1.8, "r²SCAN+rVV10": 1.67, "RPBE": 2.08}}, "agreement_of_the_functionals": {"spread_of_the_barrier": "0.33 eV, or 34% of HSE06's barrier", "all_give_the_reaction_energy_one_sign": true}, "paths": {"HSE06": {"distance_along_it_angstrom": [0.0, 0.95, 2.21, 3.65, 4.83, 6.09, 7.26], "uncorrected_energy_eV": [0.0, 0.0, 0.09, 0.32, 0.4, 0.96, 0.62], "lengths_angstrom": {"Ga9–O104": [2.12, 2.11, 2.12, 2.11, 2.41, 2.62, 2.65], "Ga9–H274": [2.33, 2.27, 2.25, 2.03, 2.14, 1.81, 1.7], "O104–H275": [3.86, 4.11, 3.18, 2.48, 2.29, 1.22, 0.97], "Al188–H274": [2.63, 2.78, 2.3, 2.05, 2.26, 2.4, 1.77], "H274–H275": [0.74, 0.74, 0.74, 0.75, 0.74, 0.99, 2.06]}}, "r²SCAN": {"distance_along_it_angstrom": [0.0, 0.95, 2.14, 3.83, 4.89, 5.97, 7.11], "uncorrected_energy_eV": [0.0, 0.01, 0.09, 0.35, 0.47, 0.98, 0.69], "lengths_angstrom": {"Ga9–O104": [2.09, 2.09, 2.09, 2.1, 2.42, 2.6, 2.62], "Ga9–H274": [2.36, 2.29, 2.28, 2.02, 2.12, 1.79, 1.69], "O104–H275": [3.85, 4.13, 3.24, 2.43, 2.1, 1.21, 0.97], "Al188–H274": [2.66, 2.8, 2.34, 2.06, 2.18, 2.36, 1.76], "H274–H275": [0.74, 0.74, 0.74, 0.75, 0.74, 1.0, 2.04]}}}, "hydrogen's_vibrations_in_r²SCAN": {"moving_atoms_with_all_others_held": ["H274", "H275"], "harmonic_modes_per_cm": {"start": [234, 413, 520, 606, 887, 4424], "top": ["573i", 954, 1183, 1369, 1508, 1640], "end": [637, 747, 780, 1108, 1862, 3546], "H₂ in the gas": [4437]}, "zero_point_energy_to_add_eV": {"barrier": {"H": -0.027, "D": -0.019}, "top_over_H₂_in_the_gas": {"H": 0.14, "D": 0.1}, "reverse_barrier": {"H": -0.126, "D": -0.089}, "reaction_energy": {"H": 0.099, "D": 0.07}}}, "rates": {"about": "Estimates as (kT/h) exp(−barrier/kT), with any zero-point term above, and with no entropy or tunnelling. They are for atoms that already lie as at that end, so the supply of a reactant isn't in them. A barrier under 0.15 eV has none, nor has a path with no top between its ends, or an end that is held or that lies over a dip. The isotope ratio is from the harmonic partition functions of the modes above. An error of 0.1 eV is a factor of 18 at 125 °C, and of 6 at 400 °C.", "forward at 125 °C": {"log10_per_second": {"HSE06": 1.1, "HISS": -1.2, "r²SCAN": 0.9, "r²SCAN+rVV10": 0.9, "RPBE": 3.0}, "spread_in_decades": 4.2, "rate_over_that_with_D_for_every_moving_H": 2.3}, "forward at 400 °C": {"log10_per_second": {"HSE06": 6.2, "HISS": 4.8, "r²SCAN": 6.0, "r²SCAN+rVV10": 6.0, "RPBE": 7.3}, "spread_in_decades": 2.5, "rate_over_that_with_D_for_every_moving_H": 2.1}, "reverse at 125 °C": {"log10_per_second": {"HSE06": 10.2, "HISS": 9.5, "r²SCAN": 10.8, "r²SCAN+rVV10": 10.8, "RPBE": 10.3}, "spread_in_decades": 1.3, "rate_over_that_with_D_for_every_moving_H": 3.5}, "reverse at 400 °C": {"log10_per_second": {"HSE06": 11.5, "HISS": 11.1, "r²SCAN": 11.9, "r²SCAN+rVV10": 11.9, "RPBE": 11.6}, "spread_in_decades": 0.8, "rate_over_that_with_D_for_every_moving_H": 2.4}}, "electrons_in_HSE06": {"gap of amorphous InGaZn₄O₇, eV": 2.47, "start": {"iao_charges": {"H274": 0.05, "H275": -0.01, "Ga9": 1.04, "O104": -1.04}}, "top": {"iao_charges": {"H274": -0.2, "H275": 0.26, "Ga9": 1.0, "O104": -1.0}, "localised orbitals over the valence edge of amorphous InGaZn₄O₇": [{"eV": 0.29, "spin": "both", "filling": 1.0, "largest_shares": {"H274": 0.26, "O247": 0.2, "O104": 0.13, "O115": 0.08}}]}, "end": {"iao_charges": {"H274": -0.28, "H275": 0.39, "Ga9": 0.98, "O104": -0.89}, "localised orbitals over the valence edge of amorphous InGaZn₄O₇": [{"eV": 0.29, "spin": "both", "filling": 1.0, "largest_shares": {"H274": 0.33, "O247": 0.18, "O115": 0.1, "O77": 0.07}}]}}, "ends_in_HSE06": {"start": [{"atom": "H274", "bonds_angstrom": {"H275": 0.739}}, {"atom": "H275", "bonds_angstrom": {"H274": 0.739}}, {"atom": "Ga9", "bonds_angstrom": {"O247": 1.81, "O258": 1.877, "O77": 1.877, "O237": 1.948, "O104": 2.117}}, {"atom": "O104", "bonds_angstrom": {"Al186": 1.733, "Zn38": 1.881, "Ga9": 2.117}, "bond_angles_degrees": [110.4, 114.1, 131.0]}], "end": [{"atom": "H274", "bonds_angstrom": {"Ga9": 1.699, "Al188": 1.768}, "bond_angles_degrees": [165.9]}, {"atom": "H275", "bonds_angstrom": {"O104": 0.966}}, {"atom": "Ga9", "bonds_angstrom": {"H274": 1.699, "O258": 1.792, "O247": 1.829, "O77": 1.952, "O237": 2.073}}, {"atom": "O104", "bonds_angstrom": {"H275": 0.966, "Al186": 1.788, "Zn38": 1.952}, "bond_angles_degrees": [104.5, 105.3, 119.5]}]}, "near_atoms_in_HSE06_angstrom": {"start": {"H275": [-1.11, -2.39, -0.99], "H274": [-0.46, -2.73, -1.0], "O104": [0.64, 0.99, -0.34], "Ga9": [0.4, -0.66, -1.65], "Al186": [0.89, 1.05, 1.37], "O77": [-1.39, -0.15, -1.87], "O247": [1.37, -1.51, -0.37], "O230": [-0.02, 0.15, 2.51], "O115": [-2.09, -0.87, 1.04], "Zn38": [-0.19, 2.57, -0.94], "Ga4": [-2.72, -0.29, -0.62], "Zn24": [2.76, -0.06, -0.56], "O237": [2.0, 0.04, -2.52], "O273": [2.63, 0.54, 1.52], "Al188": [-1.78, -2.58, 1.27], "Al157": [1.49, -2.71, 0.83], "O261": [0.22, 2.7, 1.84], "O265": [-0.16, -3.28, 1.29], "O258": [0.26, -2.01, -2.94], "O102": [-0.26, 2.19, -2.89], "O114": [-2.75, -3.15, -0.05], "O269": [1.35, 3.95, -0.51], "Ga10": [-1.22, -2.31, -3.94], "Zn62": [-2.23, -4.21, -1.69], "Zn48": [1.15, -5.14, -1.06], "O142": [-0.46, -4.99, -2.1], "O81": [-2.61, -3.24, -3.3]}, "top, those over 0.1 Å from the start": {"H275": [0.0, 0.0, 0.0], "H274": [-0.37, -0.91, 0.0], "O104": [0.63, 1.04, -0.1], "Ga9": [0.32, -1.04, -1.66], "Al186": [1.02, 1.22, 1.59], "O247": [1.69, -1.72, -0.63], "O115": [-2.29, -0.82, 1.11], "O237": [1.76, -0.09, -2.6], "Al188": [-1.71, -2.48, 1.23], "Al157": [1.58, -2.75, 0.74], "O261": [0.27, 2.8, 2.0], "O265": [-0.11, -3.25, 1.19], "O258": [-0.2, -2.49, -2.61], "O114": [-2.62, -3.07, -0.14], "Ga10": [-1.36, -2.42, -4.02], "Zn62": [-2.09, -4.13, -1.73], "O142": [-0.46, -5.14, -2.09], "O81": [-2.71, -3.45, -3.45]}, "end, those over 0.1 Å from the start": {"H275": [-0.36, 0.49, -0.05], "H274": [-0.68, -1.55, -0.2], "O104": [0.42, 1.06, -0.06], "Ga9": [0.26, -1.13, -1.56], "Al186": [0.97, 1.14, 1.64], "O77": [-1.34, -0.05, -1.86], "O247": [1.64, -1.62, -0.46], "O115": [-2.36, -0.77, 1.09], "Zn38": [-0.18, 2.68, -0.96], "Zn24": [2.81, -0.11, -0.63], "O237": [1.79, -0.12, -2.52], "Al188": [-1.58, -2.38, 1.07], "Al157": [1.58, -2.77, 0.81], "O261": [0.29, 2.74, 2.03], "O265": [-0.08, -3.34, 1.2], "O258": [-0.08, -2.45, -2.72], "O114": [-2.64, -3.07, -0.15], "Ga10": [-1.33, -2.43, -4.04], "Zn62": [-2.11, -4.14, -1.72], "O142": [-0.45, -5.12, -2.08], "O81": [-2.67, -3.44, -3.44]}}, "run_times": ["r²SCAN relaxation in our DFT code (273 atoms): 41 s on 16 vCPUs (AMD EPYC).", "r²SCAN single point with a search for lower states in our DFT code, 4 runs (273 to 275 atoms): 156 to 315 s each on 16 vCPUs (AMD EPYC, Intel Xeon).", "sketches of the reaction's routes from a model of springs: 5 s on 2 vCPUs (AMD EPYC).", "searches for saddles and their ends with a learned potential, and not DFT (275 atoms): 174 s on one shared H100.", "r²SCAN single point in our DFT code, 3 runs (275 atoms): 49 to 139 s each on 16 vCPUs (AMD EPYC, Intel Xeon).", "r²SCAN relaxation of a reaction's end in our DFT code, 4 runs (275 atoms): 185 to 520 s each on 16 vCPUs (AMD EPYC, Intel Xeon).", "search of the reaction's routes with the learned potential PET-MAD (275 atoms): 1,143 s on 16 vCPUs (AMD EPYC).", "r²SCAN elastic band in our DFT code (275 atoms): 1,954 s on 16 vCPUs (AMD EPYC).", "HSE06 relaxation in our DFT code (273 atoms): 400 s on 16 vCPUs (AMD EPYC).", "HSE06 single point with a search for lower states in our DFT code (273 atoms): 607 s on 32 vCPUs (AMD EPYC).", "HSE06 relaxation of a reaction's end in our DFT code, 2 runs (275 atoms): 19 to 24 s each on one H200.", "HSE06 elastic band in our DFT code (275 atoms): 155 s on one H200.", "HSE06 single point with a search for lower states in our DFT code, 3 runs (275 atoms): 35 to 45 s each on one H200.", "HISS single point with a search for lower states in our DFT code, 3 runs (275 atoms): 58 to 77 s each on one H200.", "HISS single point with a search for lower states in our DFT code (273 atoms): 625 s on 32 vCPUs (AMD EPYC).", "RPBE single point with a search for lower states in our DFT code, 4 runs (273 to 275 atoms): 134 to 255 s each on 16 vCPUs (AMD EPYC, Intel Xeon).", "r²SCAN+rVV10 single point with a search for lower states in our DFT code, 4 runs (273 to 275 atoms): 176 to 199 s each on 16 vCPUs (AMD EPYC, Intel Xeon).", "r²SCAN displacements of hydrogen in our DFT code, 3 runs (275 atoms): 295 to 1,087 s each on 16 vCPUs (AMD EPYC, Intel Xeon)."]}